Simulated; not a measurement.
{"formula": "Mg2B", "space_group": "R3m", "property": "surface energy and work function", "of": {"face": "(0 1 -1 2)", "terminations": ["half a plane of Mg, with Mg at 0.47 Å beneath it as cut", "half a plane of Mg, with B at 0.63 Å beneath it as cut"]}, "method": {"name": "r²SCAN on a slab", "program": "dft", "known_error": "In our r²SCAN tests, work functions were 0.2 eV too low on average and up to 0.7 (37 faces of 16 crystals), and five elements' mean surface energies within 21% of measurement; compounds' are untested."}, "notes": ["The surface stress is rough: in our test on one face of a metal, it went from 0.8 to 1.9 N/m with the mesh and the thickness.", "The cut leaves half of one plane on each side, and a face that ends in a whole plane can have very different values.", "The cut breaks 31.1 Mg–Mg (3.14 to 3.19 Å), 17.0 Mg–B (2.45 Å) and 2.8 B–B (1.81 Å) bonds per nm², for the two new faces together.", "The slab's two sides differ, so its energy and stress are their means, and any pair of numbers is in the order of the terminations.", "The slab is bare and stoichiometric. A learned potential (PET-OMat) chose its cut and starting positions, from which r²SCAN relaxed it, with its middle held. A reconstruction may have been missed, and no other thickness was tried."], "structure": {"cell": {"a": 3.143, "c": 33.3}, "sites": [["Mg", "3a", 0, 0, 0], ["Mg", "3a", 0, 0, 0.0989], ["Mg", "3a", 0, 0, 0.2548], ["Mg", "3a", 0, 0, 0.5108], ["B", "3a", 0, 0, 0.3828], ["B", "3a", 0, 0, 0.7162]], "relaxed_in": "r²SCAN", "starting_structure": "a calculated one from the Alexandria database", "slab": {"atoms": 30, "thickness_A": 13.4, "surface_cell": {"a": 3.14, "b": 11.25, "gamma": 89.9}}}, "values": {"mean_surface_energy_J_per_m2": 1.14, "work_function_eV": [3.61, 3.6], "mean_tensile_surface_stress_averaged_over_directions_N_per_m": 1.0, "outer_atoms_move_out_from_slab_middle_A": [{"Mg": -0.09}, {"Mg": 0.28}]}, "ground_state": {"method": "r²SCAN", "program": "dft", "energy_above_hull_meV_per_atom": 22, "magnetic_order": "none"}, "notes_on_the_results": {"notes": ["Another cut of this face gives 1.14 J/m², as the mean of its two sides.", "The remaining notes are on the crystal's structure and ground state.", "The crystal's relaxation began in space group Cm with 6 atoms in the primitive cell, and ended within 0.03 Å of the higher symmetry of space group R3m."]}, "run_times": {"this_property": ["The learned potential PET-OMat, first guess at the structure, which DFT may not use (6 atoms): 7 s on 4 vCPUs (Intel Xeon).", "The learned potential PET-OMat, screening and relaxations of candidate slabs, 3 runs (at most 112 atoms): from 49 s (1 face) to 2.3 min (12 faces) on 16 vCPUs (Intel Xeon), summing to 4.2 min.", "r²SCAN relaxation in a fixed cell, 6 runs (cell with vacuum): from 6 s (6 atoms, 144 k-points, 4 steps) to 49 s (30 atoms, 48 k-points, 5 steps) on 16 vCPUs (AMD EPYC), summing to 3.0 min.", "r²SCAN single point, 2 runs (6 atoms, 324 k-points, cell with vacuum): 18 s each on 4 vCPUs (AMD EPYC).", "r²SCAN single point, 7 runs: from 15 s (6 atoms, 1,944 k-points) to 64 s (30 atoms, 90 k-points, cell with vacuum) on 16 vCPUs (AMD EPYC), summing to 4.6 min.", "Together these used 3.2 vCPU-hours.", "These runs were for 6 cuts of its faces together."]}}